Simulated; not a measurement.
{"formula": "YScH2Br4", "space_group": "P-6m2", "property": "band gap", "method": {"name": "HSE06, without phonons or spin–orbit coupling, but for the values that name the coupling", "program": "dft", "known_error": "In our tests on 150 semiconductors to which it gave 1 to 4 eV, HSE06 missed the measured gap by 0.3 eV on average, and was up to about 1 eV too narrow in ionic ones."}, "values": {"band_gap_eV": 3.76, "gap_type": "direct", "valence_top_at": "Γ", "conduction_bottom_at": "Γ", "least_direct_gap_eV": 3.76, "band_gap_with_spin_orbit_eV": 3.71}, "structure": {"cell": {"a": 3.706, "c": 13.917}, "sites": [["Y", "1a", 0, 0, 0], ["Sc", "1b", 0, 0, 0.5], ["H", "1c", "1/3", "2/3", 0], ["H", "1f", "2/3", "1/3", 0.5], ["Br", "2h", "1/3", "2/3", 0.3703], ["Br", "2i", "2/3", "1/3", 0.1397]], "relaxed_in": "r²SCAN+rVV10", "starting_structure": "a calculated one from the Open Quantum Materials Database"}, "ground_state": {"method": "r²SCAN+rVV10", "program": "dft", "energy_above_hull_meV_per_atom": 17, "band_gap_eV": 3.06, "magnetic_order": "none"}, "notes_on_the_results": {"notes": ["The gap with spin–orbit coupling is HSE06's, less the 0.05 eV that the coupling takes from the gap in r²SCAN on this structure."]}, "run_times": {"this_property": ["HSE06 single point with band energies (8 atoms, 50 k-points, bands at 3 k-points): 12 s on 16 vCPUs (Intel Xeon).", "r²SCAN single point, 2 runs (8 atoms): 5 s (72 k-points) and 8 s (300 k-points) on 4 vCPUs (AMD EPYC).", "r²SCAN single point with band energies, 2 runs (8 atoms, 72 k-points): 6 s (bands at 56 k-points) and 8 s (bands at 11 k-points) on 4 vCPUs.", "r²SCAN+SOC single point with band energies (8 atoms, 72 k-points, with a search for the band edges over many further k-points): 6 s on 16 vCPUs (AMD EPYC).", "Together these used 6.6 vCPU-minutes.", "Of these, the runs added for a study of the band edges with spin–orbit coupling (methods run: r²SCAN, r²SCAN+SOC) used 3.4 vCPU-minutes.", "A calculation may also rest on runs that weren't added for it."]}}